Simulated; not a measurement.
{"formula": "LaMgZn2", "space_group": "Fm-3m", "property": "plasma frequency and Fermi velocity", "method": {"name": "r²SCAN", "program": "The DFT code and BoltzTraP2 26.3.1", "known_error": "In our tests on 28 metals, its plasma frequencies missed the measured ones by 13% in the median and were mostly too high, most of all in the magnets Fe and FeSn, at 1.7 and 2.6 times the measured."}, "notes": ["BoltzTraP2 interpolated the bands from 511 irreducible k-points. The sums over the Fermi surface are at 300 K, without spin–orbit coupling. The plasma frequency is Drude's, unscreened. All electrons are taken to have one mean free path λ, which isn't calculated. Correlations that make electrons heavier are left out."], "values": {"plasma_frequency_eV": 5.07, "rms_fermi_velocity_1e5_m_per_s": 7.43, "resistivity_times_mean_free_path_1e-16_ohm_m2": 14.3}, "structure": {"cell": {"a": 7.062}, "sites": [["La", "4a", 0, 0, 0], ["Mg", "4b", 0.5, 0.5, 0.5], ["Zn", "8c", 0.25, 0.25, 0.25]], "relaxed_in": "r²SCAN", "starting_structure": "a calculated one from the Alexandria database"}, "ground_state": {"method": "r²SCAN", "program": "dft", "energy_above_hull_meV_per_atom": 0, "magnetic_order": "none"}, "notes_on_the_results": {"notes": ["On their own k-mesh, these sums have 0.39 states per eV and atom at the Fermi level."]}, "run_times": {"this_property": ["r²SCAN single point with band energies, 7 runs (4 atoms, 8×8×8 k-mesh): from 7 s (bands at 45 k-points) to 13 s (bands at 511 k-points) on 4 vCPUs (AMD EPYC), summing to 73 s.", "BoltzTraP2, band interpolation and Boltzmann transport, 4 runs (4 atoms): from 7 s (2 bands, 45 irreducible k-points) to 13 s (3 bands, 511 irreducible k-points) on 4 vCPUs (AMD EPYC), summing to 38 s.", "Together these used 7.4 vCPU-minutes."]}}